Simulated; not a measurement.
{"formula": "AlCrSbO6", "space_group": "P4_2nm", "property": "piezoelectric response", "method": {"name": "r²SCAN+U (U = 1 eV on Cr), from the Berry phases and stresses of strained cells, the Born charges and the vibrations at Γ, at 0 K, with those charges from Berry phases, and with the electronic permittivity in HSE06, in its magnetic order", "program": "dft", "known_error": "In our tests of r²SCAN on three crystals like wurtzite, d₃₃ was 2 to 20% from the measured one, and a soft crystal's coefficients, or those whose electrons' and atoms' parts largely cancel, can be much further off; none of those tests was on a magnet."}, "notes": ["Perturbation theory here doesn't take r²SCAN with spin, so the electronic permittivity, on which k² and g rest in part, is HSE06's. In our tests HSE06's electronic permittivity was 5% below the measured one in MnO, and 7 to 25% below PBEsol+U's in four oxides.", "The coefficients are the independent ones of one domain, in Voigt's notation, with x along a and y in the plane of a and b. e is for a held strain, and d for a free crystal. Both change sign in the inverted crystal.", "The values leave out spin–orbit coupling.", "The remaining notes are on the crystal's structure and ground state.", "r²SCAN+U can choose the wrong magnetic order, or give one to a crystal that really has none."], "caution": "Some of these results are doubtful; see the notes after them.", "values": {"largest_longitudinal_e_C_per_m2": 0.1, "largest_longitudinal_d_pC_per_N": 0.4, "largest_shear_d_pC_per_N": 0.8, "size_of_hydrostatic_d_pC_per_N": 0.0, "largest_longitudinal_g_mV_m_per_N": 2.5, "largest_thickness_coupling_k2_percent": 0.0, "largest_shear_thickness_coupling_k2_percent": 0.0, "largest_clamped_film_e31f_C_per_m2": 0.07, "largest_harvesting_figure_GPa": 0.04, "e_C_per_m2": {"e15": 0.07, "e31": -0.03, "e33": 0.1}, "d_pC_per_N": {"d15": 0.8, "d31": -0.1, "d33": 0.3}, "elastic_constants_GPa": {"C11": 322, "C12": 196, "C13": 156, "C33": 484, "C44": 85.6, "C66": 235}}, "structure": {"cell": {"a": 4.482, "c": 8.913}, "sites": [["Al", "2a", 0, 0, 0], ["Cr", "2a", 0, 0, 0.3313], ["Sb", "2a", 0, 0, 0.6642], ["O", "4c", 0.1893, 0.1893, 0.1632], ["O", "4c", 0.1998, 0.1998, 0.8365], ["O", "4c", 0.2001, 0.2001, 0.494]], "relaxed_in": "r²SCAN+U (U = 1 eV on Cr)", "starting_structure": "a calculated one from the Alexandria database"}, "ground_state": {"method": "r²SCAN+U", "program": "dft", "energy_above_hull_meV_per_atom": 21, "magnetic_order": "antiferromagnetic"}, "notes_on_the_results": {"notes": ["The longitudinal e is largest in size along c, at +0.10 C/m². Of that, +0.15 comes from the electrons with the atoms held, and −0.05 from the atoms' shifts, to which the vibration at 499 cm⁻¹ (48% Al and 46% O, by kinetic energy) gives −0.11.", "A plate's most nearly longitudinal thickness vibration has a coupling k² of under 0.1%, however the plate is cut. A shear thickness vibration's k² is under 0.1% in any cut.", "In a film that its substrate holds in the plane, the transverse coefficient e₃₁,f, which is the charge on its faces for a stretch in the plane, is up to 0.07 C/m² in size, with the film's normal along (x, y, z) = (0.79, 0.00, 0.61). With that normal, e₃₁,f is −0.07 C/m² for a stretch along (x, y, z) = (−0.61, 0.00, 0.79), against −0.04 for one across that. Of the −0.07, +0.15 comes from the electrons with the atoms held, and −0.22 from the atoms' shifts, to which the vibration at 257 cm⁻¹ (50% O and 40% Sb, by kinetic energy) gives −0.31. The harvesting figure e₃₁,f²/ε is under 0.1 GPa.", "In size, the largest longitudinal d is 0.4 pC/N, along any direction 41° from c. The largest voltage coefficient g of a plate with electrodes on its faces, which is d over the free crystal's permittivity, both along its normal, is 2.5 mV m/N, along any direction 29° from c. The largest shear coefficient of any cut is 0.8 pC/N in size, with the field along any direction normal to c, and the shear in a plane that contains the field. The hydrostatic coefficient, which is the polarisation that an equal pressure on all sides gives, is 0.0 pC/N in size. For a field along the polar axis, in whichever sense gives the larger result, the least of the three principal strain coefficients is −0.1 pC/N. That is no further from zero than its error of 0.8 pC/N, so its sign isn't settled.", "For comparison, the crystal was relaxed again and calculated wholly in PBEsol, with a U of 2.8 eV on Cr. Its volume there is 0.5% larger. Its gap on the k-mesh is then 0.55 eV. That gives a largest longitudinal e of 0.10 C/m² and d of 0.4 pC/N. That relaxation, and any run in PBEsol with phonons or Berry phases, count in this record's times, but not in its values.", "The remaining notes are on the crystal's structure and ground state.", "In our tests on oxides of tetravalent or pentavalent Cr, so narrow a gap in r²SCAN with a U was typically a quarter of HSE06's. So it may be several times too narrow, though the only one that we could set against measurement was too wide."]}, "run_times": {"this_property": ["r²SCAN+U finite-difference Γ-point phonons with their ground state (36 atoms, 75 k-points, spin-polarised): 25 min on 16 vCPUs (AMD EPYC).", "r²SCAN+U single point with Berry-phase polarisation, 27 runs (36 atoms, spin-polarised): from 36 s to 3.4 min (both of those: 6×6×6 k-mesh) on 16 vCPUs (AMD EPYC), summing to 53 min.", "HSE06 single point (36 atoms, 32 k-points, spin-polarised): 7.5 min on 16 vCPUs (AMD EPYC).", "HSE06 DFPT permittivity and Born charges with their ground state (36 atoms, 32 k-points, further k-points of its own for the field's response, spin-polarised): 7.0 min on 32 vCPUs (AMD EPYC).", "PBEsol+U single point, 2 runs (36 atoms, 32 k-points, spin-polarised): 24 to 28 s each on 4 vCPUs (AMD EPYC).", "PBEsol+U single point, 2 runs (36 atoms, spin-polarised): 20 s (147 k-points) and 26 s (6×6×6 k-mesh) on 16 vCPUs (AMD EPYC).", "PBEsol+U search for the lowest filling of the orbitals (36 atoms, 9 k-points, spin-polarised, light settings): 77 s on 4 vCPUs (AMD EPYC).", "PBEsol+U relaxation (36 atoms, 75 k-points, spin-polarised, 6 steps): 21 s on 16 vCPUs (AMD EPYC).", "PBEsol+U single point with band energies, 2 runs (36 atoms, 147 k-points, spin-polarised): 24 s (bands at 14 k-points) and 32 s (bands at 39 k-points) on 16 vCPUs (AMD EPYC).", "PBEsol+U DFPT Γ-point phonons, permittivity and Born charges with their ground state (36 atoms, 147 k-points, further k-points of its own for the field's response, spin-polarised): 6.8 min on 16 vCPUs (AMD EPYC).", "PBEsol+U single point with Berry-phase polarisation, 5 runs (36 atoms, 7×7×7 k-mesh, spin-polarised): 31 to 74 s each on 16 vCPUs (AMD EPYC), summing to 4.0 min.", "Together these used 30 vCPU-hours."]}}